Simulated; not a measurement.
{"series": "Br, at the dangling bond that H102 leaves in a stack of HfO₂/SiO₂ on Si(001), and in stacks of the same bonding, by the channel's share of Ge", "what_changes": "the channel's share of Ge", "about": "These values are gathered from the members' own records, and the series may have further members that aren't given here. A pair of members is compared in the methods that have both. The methods disagree on it if two put it in opposite orders, each by more than any stated margin, and it's otherwise too close to tell if one is within that margin. Signs are counted likewise. A percentage is null where the mean size is within the margin. Agreement between methods doesn't show that they're right.", "quantities": [{"quantity": "the binding energy against the free atoms or radicals, in eV, with the Fermi level at mid-gap in the material that each member names", "methods_and_checks": [{"for": ["0%: a dangling bond on Si, backed by two Si and one O, with Si"], "about": "Plane-wave PAW DFT, with waves that fade out about a cutoff of 510 eV and end at 561, the one k-point (¼, ¼, ¼) and 0.01 eV of Gaussian smearing. The meta-GGA r²SCAN and the screened hybrid HSE06 each relaxed all the atoms, at a fixed lattice. The learned potential PET-MAD proposed the forms. Each defect is in its lowest held charge, and a group such as OH is whole unless a note says otherwise. A layer's band edges are calculated apart, in the same functional on a k-mesh, and lined up by the potential at its inner atoms. They are the bulk material's, and lack a thin layer's confinement, though a monolayer's are those of the lone sheet. A crystal's have r²SCAN's shift from spin–orbit coupling, which nothing else has, and a glass's lie in the tails of its bands. Against 10 measured activation energies of H₂'s reaction with dangling bonds and of the H's loss, with zero-point terms, HSE06 was 0.35 eV off on average (16% of their size). That missed our marks, but beat predicting no change between like cases. The others' mean misses were: HISS 0.36 eV (17%), r²SCAN 0.39 eV (18%). At the Si and Ge of a channel, its barriers counted from H₂ in the gas were on average 0.33 eV too low (21%), and its energies to free an H atom 0.48 eV too high (18%). Some of the measured barriers count from H₂ dissolved in the oxide, which could move that first error by 0.1 eV (6%) either way. Those are all in Si, SiGe, SiC or SiO₂, and no other material's, passivant's or step's energy was checked. r²SCAN's anharmonic X–H stretches were on average 2.6% from 12 measured ones, some of them on free surfaces. That failed our check, as it did no better between like cases than predicting no change. Against 10 measured levels of dangling bonds at Si and SiC under SiO₂, HSE06 was 0.58 eV off on average (28% of the gap). That failed our check, as it did no better between like cases than predicting no change. On Si its +1/0 levels were on average 0.31 eV too low (28%), and its 0/−1 levels 0.13 eV too high (12%). On SiC those of a C adatom over a second-layer C, which may not be the measured centre, were 2.01 eV too high (62%). Against 46 measured levels of main-group defects in bulk crystals, placed in the middle of such stacks' channels, HSE06 gave a value for 43, and was 0.13 eV off on average (7% of the gap). That missed our marks, but beat predicting no change between like cases. Against 24 measured levels of transition metals placed likewise, HSE06 was 0.18 eV off on average (13% of the gap). That passed our check. Against 9 measured levels in insulators, which are less surely assigned, HSE06 gave a value for 7, and was 0.54 eV off on average (8% of the insulator's calculated gap), mostly too low. That missed our marks, but beat predicting no change between like cases. Against 36 measured valence offsets at insulators, HSE06 was 0.73 eV off on average (36% of their size), mostly too low. That missed our marks, but beat predicting no change between like cases. HSE06's isotropic hyperfine couplings were a median of 22% from 9 measured ones. That missed our marks, but beat predicting no change between like cases. For HfO₂/SiO₂ on Si(001), the HSE06 barrier for holes from Si into amorphous SiO₂, as a mean over its interfaces, is 0.61 eV (14%) under the median of 4 laboratories' measurements. For HfO₂/SiO₂ on Si(001), the HSE06 barrier for holes from amorphous HfO₂ into amorphous SiO₂, as a mean over its interfaces, is 0.54 eV (53%) under the median of 2 laboratories' measurements. For HfO₂/SiO₂ on Si(001), the HSE06 barrier for electrons from the valence edge of Si into amorphous SiO₂, as a mean over its interfaces, is 0.63 eV (15%) under the median of 2 laboratories' measurements. "}, {"for": ["25%: a dangling bond on Si, backed by one Ge, one O and one Si, with Si₀.₇₅Ge₀.₂₅"], "about": "Plane-wave PAW DFT, with waves that fade out about a cutoff of 510 eV and end at 561, the one k-point (¼, ¼, ¼) and 0.01 eV of Gaussian smearing. The meta-GGA r²SCAN and the screened hybrid HSE06 each relaxed all the atoms, at a fixed lattice. The learned potential PET-MAD proposed the forms. Each defect is in its lowest held charge, and a group such as OH is whole unless a note says otherwise. A layer's band edges are calculated apart, in the same functional on a k-mesh, and lined up by the potential at its inner atoms. They are the bulk material's, and lack a thin layer's confinement, though a monolayer's are those of the lone sheet. A crystal's have r²SCAN's shift from spin–orbit coupling, which nothing else has, and a glass's lie in the tails of its bands. Against 10 measured activation energies of H₂'s reaction with dangling bonds and of the H's loss, with zero-point terms, HSE06 was 0.35 eV off on average (16% of their size). That missed our marks, but beat predicting no change between like cases. The others' mean misses were: HISS 0.36 eV (17%), r²SCAN 0.39 eV (18%). At the Si and Ge of a channel, its barriers counted from H₂ in the gas were on average 0.33 eV too low (21%), and its energies to free an H atom 0.48 eV too high (18%). Some of the measured barriers count from H₂ dissolved in the oxide, which could move that first error by 0.1 eV (6%) either way. Those are all in Si, SiGe, SiC or SiO₂, and no other material's, passivant's or step's energy was checked. r²SCAN's anharmonic X–H stretches were on average 2.6% from 12 measured ones, some of them on free surfaces. That failed our check, as it did no better between like cases than predicting no change. Against 10 measured levels of dangling bonds at Si and SiC under SiO₂, HSE06 was 0.58 eV off on average (28% of the gap). That failed our check, as it did no better between like cases than predicting no change. On Si its +1/0 levels were on average 0.31 eV too low (28%), and its 0/−1 levels 0.13 eV too high (12%). On SiC those of a C adatom over a second-layer C, which may not be the measured centre, were 2.01 eV too high (62%). Against 46 measured levels of main-group defects in bulk crystals, placed in the middle of such stacks' channels, HSE06 gave a value for 43, and was 0.13 eV off on average (7% of the gap). That missed our marks, but beat predicting no change between like cases. Against 24 measured levels of transition metals placed likewise, HSE06 was 0.18 eV off on average (13% of the gap). That passed our check. Against 9 measured levels in insulators, which are less surely assigned, HSE06 gave a value for 7, and was 0.54 eV off on average (8% of the insulator's calculated gap), mostly too low. That missed our marks, but beat predicting no change between like cases. Against 36 measured valence offsets at insulators, HSE06 was 0.73 eV off on average (36% of their size), mostly too low. That missed our marks, but beat predicting no change between like cases. HSE06's isotropic hyperfine couplings were a median of 22% from 9 measured ones. That missed our marks, but beat predicting no change between like cases. For HfO₂/SiO₂ on Si₀.₇₅Ge₀.₂₅(001), the HSE06 barrier for holes from amorphous HfO₂ into amorphous SiO₂, as a mean over its interfaces, is 0.54 eV (53%) under the median of 2 laboratories' measurements. "}], "members": [{"member": "0%: a dangling bond on Si, backed by two Si and one O, with Si", "note": "The stack was built round an H atom at this site, so a larger passivant may have less room than one that was there as the insulator grew.", "HSE06": 2.99, "HISS": 3.06, "r²SCAN": 3.17}, {"member": "25%: a dangling bond on Si, backed by one Ge, one O and one Si, with Si₀.₇₅Ge₀.₂₅", "note": "The stack was built round an H atom at this site, so a larger passivant may have less room than one that was there as the insulator grew.", "HSE06": 2.93, "HISS": 3.02, "r²SCAN": 3.13}], "agreement": {"margin": 0.05, "all methods": {"on_each_member's_sign": {"agree": 2, "disagree": 0}, "on_each_pair's_order": {"agree": 0, "disagree": 0, "too_close_to_tell": 1}}, "HISS against HSE06": {"on_each_member's_sign": {"agree": 2, "disagree": 0}, "on_each_pair's_order": {"agree": 0, "disagree": 0, "too_close_to_tell": 1}, "mean_difference": 0.08, "mean_absolute_difference_as_percent_of_the_mean_size": 2.7, "mean_absolute_difference_in_changes_between_members_as_percent_of_their_mean_size": 33.3}, "r²SCAN against HSE06": {"on_each_member's_sign": {"agree": 2, "disagree": 0}, "on_each_pair's_order": {"agree": 0, "disagree": 0, "too_close_to_tell": 1}, "mean_difference": 0.19, "mean_absolute_difference_as_percent_of_the_mean_size": 6.4, "mean_absolute_difference_in_changes_between_members_as_percent_of_their_mean_size": 33.3}}}, {"quantity": "the energy that passivation takes up, in eV, with atoms exchanged with their elements and the Fermi level at mid-gap in the material that each member names", "methods_and_checks": [{"for": ["0%: a dangling bond on Si, backed by two Si and one O, with Si"], "about": "Plane-wave PAW DFT, with waves that fade out about a cutoff of 510 eV and end at 561, the one k-point (¼, ¼, ¼) and 0.01 eV of Gaussian smearing. The meta-GGA r²SCAN and the screened hybrid HSE06 each relaxed all the atoms, at a fixed lattice. The learned potential PET-MAD proposed the forms. Each defect is in its lowest held charge, and a group such as OH is whole unless a note says otherwise. A layer's band edges are calculated apart, in the same functional on a k-mesh, and lined up by the potential at its inner atoms. They are the bulk material's, and lack a thin layer's confinement, though a monolayer's are those of the lone sheet. A crystal's have r²SCAN's shift from spin–orbit coupling, which nothing else has, and a glass's lie in the tails of its bands. Against 10 measured activation energies of H₂'s reaction with dangling bonds and of the H's loss, with zero-point terms, HSE06 was 0.35 eV off on average (16% of their size). That missed our marks, but beat predicting no change between like cases. The others' mean misses were: HISS 0.36 eV (17%), r²SCAN 0.39 eV (18%). At the Si and Ge of a channel, its barriers counted from H₂ in the gas were on average 0.33 eV too low (21%), and its energies to free an H atom 0.48 eV too high (18%). Some of the measured barriers count from H₂ dissolved in the oxide, which could move that first error by 0.1 eV (6%) either way. Those are all in Si, SiGe, SiC or SiO₂, and no other material's, passivant's or step's energy was checked. r²SCAN's anharmonic X–H stretches were on average 2.6% from 12 measured ones, some of them on free surfaces. That failed our check, as it did no better between like cases than predicting no change. Against 10 measured levels of dangling bonds at Si and SiC under SiO₂, HSE06 was 0.58 eV off on average (28% of the gap). That failed our check, as it did no better between like cases than predicting no change. On Si its +1/0 levels were on average 0.31 eV too low (28%), and its 0/−1 levels 0.13 eV too high (12%). On SiC those of a C adatom over a second-layer C, which may not be the measured centre, were 2.01 eV too high (62%). Against 46 measured levels of main-group defects in bulk crystals, placed in the middle of such stacks' channels, HSE06 gave a value for 43, and was 0.13 eV off on average (7% of the gap). That missed our marks, but beat predicting no change between like cases. Against 24 measured levels of transition metals placed likewise, HSE06 was 0.18 eV off on average (13% of the gap). That passed our check. Against 9 measured levels in insulators, which are less surely assigned, HSE06 gave a value for 7, and was 0.54 eV off on average (8% of the insulator's calculated gap), mostly too low. That missed our marks, but beat predicting no change between like cases. Against 36 measured valence offsets at insulators, HSE06 was 0.73 eV off on average (36% of their size), mostly too low. That missed our marks, but beat predicting no change between like cases. HSE06's isotropic hyperfine couplings were a median of 22% from 9 measured ones. That missed our marks, but beat predicting no change between like cases. For HfO₂/SiO₂ on Si(001), the HSE06 barrier for holes from Si into amorphous SiO₂, as a mean over its interfaces, is 0.61 eV (14%) under the median of 4 laboratories' measurements. For HfO₂/SiO₂ on Si(001), the HSE06 barrier for holes from amorphous HfO₂ into amorphous SiO₂, as a mean over its interfaces, is 0.54 eV (53%) under the median of 2 laboratories' measurements. For HfO₂/SiO₂ on Si(001), the HSE06 barrier for electrons from the valence edge of Si into amorphous SiO₂, as a mean over its interfaces, is 0.63 eV (15%) under the median of 2 laboratories' measurements. "}, {"for": ["25%: a dangling bond on Si, backed by one Ge, one O and one Si, with Si₀.₇₅Ge₀.₂₅"], "about": "Plane-wave PAW DFT, with waves that fade out about a cutoff of 510 eV and end at 561, the one k-point (¼, ¼, ¼) and 0.01 eV of Gaussian smearing. The meta-GGA r²SCAN and the screened hybrid HSE06 each relaxed all the atoms, at a fixed lattice. The learned potential PET-MAD proposed the forms. Each defect is in its lowest held charge, and a group such as OH is whole unless a note says otherwise. A layer's band edges are calculated apart, in the same functional on a k-mesh, and lined up by the potential at its inner atoms. They are the bulk material's, and lack a thin layer's confinement, though a monolayer's are those of the lone sheet. A crystal's have r²SCAN's shift from spin–orbit coupling, which nothing else has, and a glass's lie in the tails of its bands. Against 10 measured activation energies of H₂'s reaction with dangling bonds and of the H's loss, with zero-point terms, HSE06 was 0.35 eV off on average (16% of their size). That missed our marks, but beat predicting no change between like cases. The others' mean misses were: HISS 0.36 eV (17%), r²SCAN 0.39 eV (18%). At the Si and Ge of a channel, its barriers counted from H₂ in the gas were on average 0.33 eV too low (21%), and its energies to free an H atom 0.48 eV too high (18%). Some of the measured barriers count from H₂ dissolved in the oxide, which could move that first error by 0.1 eV (6%) either way. Those are all in Si, SiGe, SiC or SiO₂, and no other material's, passivant's or step's energy was checked. r²SCAN's anharmonic X–H stretches were on average 2.6% from 12 measured ones, some of them on free surfaces. That failed our check, as it did no better between like cases than predicting no change. Against 10 measured levels of dangling bonds at Si and SiC under SiO₂, HSE06 was 0.58 eV off on average (28% of the gap). That failed our check, as it did no better between like cases than predicting no change. On Si its +1/0 levels were on average 0.31 eV too low (28%), and its 0/−1 levels 0.13 eV too high (12%). On SiC those of a C adatom over a second-layer C, which may not be the measured centre, were 2.01 eV too high (62%). Against 46 measured levels of main-group defects in bulk crystals, placed in the middle of such stacks' channels, HSE06 gave a value for 43, and was 0.13 eV off on average (7% of the gap). That missed our marks, but beat predicting no change between like cases. Against 24 measured levels of transition metals placed likewise, HSE06 was 0.18 eV off on average (13% of the gap). That passed our check. Against 9 measured levels in insulators, which are less surely assigned, HSE06 gave a value for 7, and was 0.54 eV off on average (8% of the insulator's calculated gap), mostly too low. That missed our marks, but beat predicting no change between like cases. Against 36 measured valence offsets at insulators, HSE06 was 0.73 eV off on average (36% of their size), mostly too low. That missed our marks, but beat predicting no change between like cases. HSE06's isotropic hyperfine couplings were a median of 22% from 9 measured ones. That missed our marks, but beat predicting no change between like cases. For HfO₂/SiO₂ on Si₀.₇₅Ge₀.₂₅(001), the HSE06 barrier for holes from amorphous HfO₂ into amorphous SiO₂, as a mean over its interfaces, is 0.54 eV (53%) under the median of 2 laboratories' measurements. "}], "members": [{"member": "0%: a dangling bond on Si, backed by two Si and one O, with Si", "note": "The stack was built round an H atom at this site, so a larger passivant may have less room than one that was there as the insulator grew.", "HSE06": -1.85, "HISS": -2.0, "r²SCAN": -2.02}, {"member": "25%: a dangling bond on Si, backed by one Ge, one O and one Si, with Si₀.₇₅Ge₀.₂₅", "note": "The stack was built round an H atom at this site, so a larger passivant may have less room than one that was there as the insulator grew.", "HSE06": -1.79, "HISS": -1.95, "r²SCAN": -1.98}], "agreement": {"margin": 0.05, "all methods": {"on_each_member's_sign": {"agree": 2, "disagree": 0}, "on_each_pair's_order": {"agree": 0, "disagree": 0, "too_close_to_tell": 1}}, "HISS against HSE06": {"on_each_member's_sign": {"agree": 2, "disagree": 0}, "on_each_pair's_order": {"agree": 0, "disagree": 0, "too_close_to_tell": 1}, "mean_difference": -0.155, "mean_absolute_difference_as_percent_of_the_mean_size": 8.5, "mean_absolute_difference_in_changes_between_members_as_percent_of_their_mean_size": 16.7}, "r²SCAN against HSE06": {"on_each_member's_sign": {"agree": 2, "disagree": 0}, "on_each_pair's_order": {"agree": 0, "disagree": 0, "too_close_to_tell": 1}, "mean_difference": -0.18, "mean_absolute_difference_as_percent_of_the_mean_size": 9.9, "mean_absolute_difference_in_changes_between_members_as_percent_of_their_mean_size": 33.3}}}]}